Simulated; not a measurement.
{"formula": "SrPtGaAl2", "space_group": "I4mm", "property": "optical response and colour of a metal", "method": {"name": "r²SCAN", "program": "dft", "known_error": "In our tests on 21 metals, its reflectance near 633 nm missed the measured one by 4 percentage points in the median, but by 19 to 28 in copper, TiN and AuAl₂, and in an earlier test by 38 in VN."}, "notes": ["The spectrum is that of independent particles, without local fields or spin–orbit coupling. The free electrons' damping isn't calculated, but taken as 0.1 eV. The transitions between bands are smeared by 0.1 eV, and their lifetimes, which would smooth peaks and dips, are left out.", "A reflectance is a flat surface's at normal incidence, and the colour is that of its mirror reflection in daylight. They and ε are means over polarisations. The film is free-standing and has that mean ε, and the sunlight is AM1.5G. The sphere is far smaller than the wavelength, and a value for a range is a mean over photon energy.", "The lowest plasmon is taken as the first energy at which ε₁ rises through zero with an ε₂ under 2, or under 5 if that zero is sharp. The strongest peak of energy loss can lie far higher. Over 8 eV ε₁ often grazes zero, so the plasmon can be many eV wide, and another zero could have counted. Its energy hasn't been tested against measurement."], "values": {"unscreened_plasma_energy_of_free_electrons_eV": 5.42, "polarisation_of_plasmon_and_onset": "none, as they are those of the mean ε", "lowest_plasmon_eV": 13.41, "interband_onset_eV": null, "reflectance_percent": {"450 nm": 53, "550 nm": 65, "633 nm": 67, "650 nm": 68}, "permittivity_at_633_nm": {"ε1": -11, "ε2": 20}, "interband_ε2": {"0.5 eV": 23, "0.75 eV": 24, "1 eV": 34, "1.25 eV": 33, "1.5 eV": 26, "2 eV": 18, "3 eV": 10, "5 eV": 5.8}, "plasmonic_quality_−ε1/ε2_at_633_nm": 0.58, "colour_CIELAB": {"L*": 84, "a*": -1, "b*": 10, "C*": 10}, "sunlight_absorbed_by_an_opaque_piece_percent": 35, "daylight_through_a_10_nm_film_percent": 27, "width_of_hyperbolic_range_eV": 0.0, "absorption_of_a_small_sphere_in_water_um2_per_um3": {"400 to 700 nm": 20, "700 to 1350 nm": 4.6}, "mean_interband_ε2_from_800_to_2500_nm": 28}, "structure": {"cell": {"a": 4.303, "c": 10.971}, "sites": [["Sr", "2a", 0, 0, 0], ["Pt", "2a", 0, 0, 0.3679], ["Ga", "2a", 0, 0, 0.6026], ["Al", "4b", 0, 0.5, 0.2499]], "relaxed_in": "r²SCAN", "starting_structure": "a calculated one from the Open Quantum Materials Database"}, "ground_state": {"method": "r²SCAN", "program": "dft", "energy_above_hull_meV_per_atom": 36, "magnetic_order": "none"}, "notes_on_the_results": {"notes": ["With the transitions between bands, the lowest plasmon lies at 13.41 eV, where the mean ε₁ rises through zero and ε₂, with the free electrons' part, is 0.72.", "Up to 8 eV, the mean ε₂ of the transitions between bands has a local peak of 35 at 1.1 eV. It is already over 1 at 0.3 eV, the lowest energy that is looked at, so no onset is given. A clear window, in which it stays under 1 just above the plasmon, is looked for only where the plasmon lies under 5 eV.", "At 633 nm, depending on the polarisation, it reflects 65% across c and 71% along c, a contrast of 6 points.", "The absorption of a small sphere of it in water has no strong, clear peak between 0.5 and 5 eV, but rises to 91 μm² per μm³ by 5 eV. The sphere's plasmon needs ε₁ near −3.5 and a small ε₂.", "From 3.84 eV to 4.21 eV, ε₁ is negative for one polarisation and positive for another. But to count as hyperbolic it has to be larger in size than ε₂ in both, and no such range is 0.05 eV wide. Within that stretch it comes nearest at 4.04 eV, where ε is −1.9 + 6.5i across c and 0.35 + 8.3i along c."]}, "run_times": {"this_property": ["r²SCAN single point with independent-particle optics (5 atoms, 576 k-points, 65 bands, k·p interpolation between the k-points): 32 s on 4 vCPUs (AMD EPYC)."]}}